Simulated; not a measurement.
{"formula": "KC2N3", "space_group": "P2_1/c", "property": "orbital make-up of the electronic states", "method": {"name": "r²SCAN, with Löwdin's projections of the states", "program": "our DFT code", "known_error": "In our tests on 61 crystals, our DFT code and VASP agreed within 0.05 eV on a centre and 1 point on a share nine times in ten, but another choice of orbitals often changes a share by 10 to 60% of itself, and typically moves a centre by 0.1 eV, or by 0.3 for an early metal's d and 0.7 for a metal's p."}, "notes": ["Our DFT code projects the states on free atoms' orbitals, made orthogonal by Löwdin's method, and our own script averages over energy, so counts and shares are approximate.", "A shell's centre is the mean energy of the middle 80% of its filled states, over all its element's atoms, and its marks are the means around their 10% and 90% points. Its count includes its share of the bonds, so a formally empty shell has one too.", "What a shell has below the lowest energy that is counted, as in the 2s bands of N, O and F, is left out, so its count can be short.", "Energies are from the valence-band top, and states are counted down to −12 eV, or −17 for K 3p. A shell may have gaps between its marks, so its centre is a mean and needn't be a level. Weight in a distant band can pull a mark far out, and the centre too.", "The shares of the highest filled and the lowest empty state are means over any states that are degenerate with them. Those within 0.3 eV can differ, since a flatter band nearby can outweigh that state.", "The rest of the states lies in shells that aren't named, such as most elements' outer s, or in no orbital, as between the atoms. Most metals' empty p shells aren't projected on, so their neighbours' counts and shares take in part of that weight.", "The remaining notes are on the crystal's structure and ground state.", "The gap in r²SCAN is typically 20 to 30% too narrow, by our tests."], "caution": "The crystal's structure or ground state is in some doubt; see the notes after the results.", "values": {"filled_shells": {"K 3p": {"electrons_per_atom": 6.0, "centre_eV": -11.92, "lower_mark_eV": -12.2, "upper_mark_eV": -11.7}, "C 2p": {"electrons_per_atom": 2.0, "centre_eV": -5.15, "lower_mark_eV": -9.5, "upper_mark_eV": -2.4}, "N 2p": {"electrons_per_atom": 3.8, "centre_eV": -3.02, "lower_mark_eV": -8.2, "upper_mark_eV": -0.2}}, "shares_within_0.3_eV_of_the_valence_band_top_percent": {"N 2p": 98, "the rest": 2}, "shares_within_0.3_eV_of_the_conduction_band_bottom_percent": {"C 2p": 56, "N 2p": 38, "the rest": 6}, "shares_of_the_highest_filled_state_percent": {"N 2p": 98, "the rest": 1}, "shares_of_the_lowest_empty_state_percent": {"C 2p": 56, "N 2p": 37, "the rest": 7}}, "structure": {"cell": {"a": 3.743, "b": 11.939, "c": 24.527, "beta": 94.93}, "sites": [["K", "4e", 0.0807, 0.1501, 0.0146], ["K", "4e", 0.1332, 0.5882, 0.0992], ["K", "4e", 0.3879, 0.0008, 0.2442], ["C", "4e", 0.0341, 0.7193, 0.7932], ["C", "4e", 0.2206, 0.2438, 0.2924], ["C", "4e", 0.2364, 0.6405, 0.3507], ["C", "4e", 0.2628, 0.6779, 0.8795], ["C", "4e", 0.4345, 0.0104, 0.9027], ["C", "4e", 0.4647, 0.6288, 0.9669], ["N", "4e", 0.0912, 0.6703, 0.3008], ["N", "4e", 0.1196, 0.182, 0.7557], ["N", "4e", 0.1205, 0.6394, 0.8309], ["N", "4e", 0.2935, 0.529, 0.357], ["N", "4e", 0.3239, 0.7131, 0.392], ["N", "4e", 0.327, 0.1819, 0.3273], ["N", "4e", 0.3458, 0.5979, 0.9183], ["N", "4e", 0.4266, 0.1486, 0.4876], ["N", "4e", 0.4382, 0.5547, 0.5574]], "relaxed_in": "r²SCAN", "starting_structure": "a calculated one from the Materials Project"}, "ground_state": {"method": "r²SCAN", "program": "our DFT code", "energy_above_hull_meV_per_atom": 0, "magnetic_order": "none"}, "notes_on_the_results": {"notes": ["The highest energy at which K 3p holds most of the states is −11.63 eV, with no empty range between that and the next filled states.", "The remaining notes are on the crystal's structure and ground state.", "Learned potentials relaxed some other structures of this formula and put them higher, and DFT didn't calculate them, so one may still be lower."]}, "run_times": {"this_property": ["Our DFT code, r²SCAN single point with density of states (72 atoms, 63 k-points, 225-point k-mesh for the density of states): 5.1 min on 16 vCPUs (AMD EPYC)."]}}